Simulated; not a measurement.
{"title": "The residual resistivity of Al6Re (space group Cmcm) with a long-range order of 0.00", "composition, at.%": {"Al": 85.7, "Re": 14.3}, "the perfect crystal": "Al6Re (space group Cmcm), Cmcm (63)", "series": ["The residual resistivity of Al6Re (space group Cmcm) as it loses its order", "The residual resistivity of aluminides with a long-range order of about 0"], "method": "The Kubo–Greenwood formula, summed by our own script on the levels and velocities of plane-wave PAW DFT in VASP 6.6.1, in r²SCAN, PBEsol and LDA, all on structures that PBEsol relaxed at 400 eV on 2×2×2 k-points. Each method has one self-consistent run on each cell, on 8 other inequivalent k-points, at 400 eV, with a Gaussian smearing of 0.1 eV and the PBE PAW datasets Al and Re. The runs have no spin, and no moments were tried. A periodic cell conducts perfectly by itself, so each one's conductivity, as a mean over directions, was summed with an added scattering rate η of 0.1 to 0.5 eV (a Lorentzian's half width), and fitted to 1/(ρ + aη) + cη. The result is the cells' mean ρ, and the extrapolation is our own. The atoms are at rest, so it leaves out phonons, as well as grain boundaries, surfaces, spin–orbit coupling and localisation beyond the cell.", "structures found by": "Three supercells of different shapes each had 168 Al and 28 Re sites. In each, 24 random atoms of each element swapped places. The long-range order is 1 less the shares of each element's sites that hold the other, so that 0 is random. Each cell was shaken and relaxed on the learned potential PET-MAD, and PBEsol then relaxed its atoms and its cell. The disorder is frozen in, and wasn't annealed. We didn't calculate whether the crystal would hold so much, or would hold it in this form, so a real film may instead have other defects, clusters or a second phase.", "our tests": "We compared about 680 of our results with about 3 defects for each 100 sites, in PBEsol, with the dilute limit by another method and program, which they needn't match exactly. In hosts with ample carriers, about 530 defects with no spin gave a median of 0.99 times that limit, with four fifths between 0.78 and 1.22 times, and all between 0.3 and 2.5. Another 70 weak scatterers, whose limit is under 5 µΩ·cm, gave 0.8 to 2.3 times, and 34 that were run with spin 0.2 to 1.9. In semimetals and other hosts with few carriers, 46 gave 0.1 to 3.3 times. That leaves out the cases that we call unresolved and ten whose guests lay in another place, and no larger amount was compared. The functionals share these errors, so their spread is no bound on them.", "lab check": "This method narrowly passed its lab check on crystals. r²SCAN (or PBEsol, for three with moments) was off by a factor of 1.32 on average, where our limit for passing is 1.35, against the measured residual resistivities of 21 crystals with 2 to 26% of vacancies or solutes. It gave 0.6 to 1.3 times the measured value, but 3.5 times for one nitride whose perfect crystal is unstable. It put in the right order all ten pairs that differ only in amount, and whose measured values differ by over 20%. None had interstitials or exchanged atoms, and none was of NiAl, TiN, Ru, Mo, Rh or Ir.", "doubts": ["Some of these results are doubtful; see the notes after them."], "results": {"r²SCAN": {"the residual resistivity, in µΩ·cm": 150, "the same from each cell alone, µΩ·cm": [161, 140, 148], "the same from η of 0.2 to 0.6 eV, µΩ·cm": 149, "states at the Fermi level, per eV and atom": 0.35, "the perfect crystal's states there": 0.21, "energy over the perfect crystal, eV per atom": 0.179}, "PBEsol": {"the residual resistivity, in µΩ·cm": 140, "the same from each cell alone, µΩ·cm": [150, 131, 139], "the same from η of 0.2 to 0.6 eV, µΩ·cm": 140, "states at the Fermi level, per eV and atom": 0.39, "the perfect crystal's states there": 0.22, "energy over the perfect crystal, eV per atom": 0.171}, "LDA": {"the residual resistivity, in µΩ·cm": 139, "the same from each cell alone, µΩ·cm": [149, 130, 138], "the same from η of 0.2 to 0.6 eV, µΩ·cm": 139, "states at the Fermi level, per eV and atom": 0.39, "the perfect crystal's states there": 0.23, "energy over the perfect crystal, eV per atom": 0.171}}, "the methods' range, as % of their mean": 8, "each element's rough share of the states at the Fermi level within the atoms' spheres, in r²SCAN, %": {"Al": 38, "Re": 62}, "the relaxed cells, in PBEsol": {"density, g/cm³": 5.06, "the perfect crystal's density, g/cm³": 5.14, "swelling over the perfect crystal with as many sites, % by volume (unsure by 0.5 points or more)": 1.6, "the largest principal strain of any cell against the perfect crystal, at equal volumes, % (unsure by up to 2 points)": 4.7, "rms move of the atoms from their sites, Å": 0.88, "shortest and typical distance from an atom of the first element to the nearest of the second, Å": {"Re–Re": [2.44, 3.13], "Re–Al": [2.45, 2.53], "Al–Al": [2.46, 2.64]}}, "the first cell": {"vectors, Å": [[7.583, 6.101, -8.9], [-11.796, 3.186, -9.151], [-0.129, 13.082, 9.434]], "atoms, Å": [["Al", -5.48, 13.48, 0.09], ["Al", -3.15, 12.11, 0.28], ["Al", 3.17, 17.73, -4.56], ["Al", 2.73, 16.2, -2.37], ["Al", -3.83, 15.72, 1.7], ["Al", -4.28, 14.55, 4.7], ["Al", -2.47, 11.22, 2.62], ["Al", -5.87, 11.56, 1.93], ["Al", 4.07, 8.47, -10.32], ["Al", 3.67, 18.98, -2.18], ["Al", -1.84, 16.25, -8.34], ["Al", 1.53, 15.46, -4.67], ["Al", -6.45, 9.65, 0.1], ["Al", -1.01, 14.92, -4.29], ["Al", -0.53, 12.38, -3.32], ["Al", -1.09, 13.91, -1.07], ["Al", 0.73, 13.44, -6.66], ["Al", -1.91, 18.22, -1.57], ["Al", -1.92, 14.05, -6.96], ["Al", 1.34, 18.11, -0.87], ["Al", -0.06, 16.43, -2.35], ["Al", -1.16, 16.29, 0.18], ["Al", 1.63, 2.92, -4.78], ["Al", 1.56, 15.22, -0.16], ["Al", -1.68, 15.39, 4.79], ["Al", 0.07, 13.73, 5.9], ["Al", -2.0, 5.15, -7.79], ["Al", -0.62, 4.86, -4.5], ["Al", 1.75, 14.33, 2.41], ["Al", -2.16, 4.59, -2.12], ["Al", -1.58, 13.96, 2.21], ["Al", 1.54, 4.75, -2.55], ["Al", -0.29, 16.36, 2.64], ["Al", -0.26, 2.85, -2.3], ["Al", -5.57, 7.19, -9.34], ["Al", -2.93, 6.37, -4.11], ["Al", -2.95, 7.12, -9.42], ["Al", -5.67, 6.64, -4.07], ["Al", -4.89, 3.89, -3.3], ["Al", 4.13, 10.75, -8.76], ["Al", -4.16, 8.54, -5.1], ["Al", -3.23, 4.18, -5.58], ["Al", -5.85, 4.13, -6.42], ["Al", -4.39, 6.34, -6.88], ["Al", -2.08, 9.6, -9.04], ["Al", 1.29, 9.8, -4.15], ["Al", 1.8, 9.79, -9.41], ["Al", -1.14, 8.71, -4.61], ["Al", -0.67, 6.77, -2.42], ["Al", -0.16, 11.33, -8.19], ["Al", 0.18, 7.76, 0.23], ["Al", -0.51, 11.2, -5.62], ["Al", 0.53, 5.94, -6.93], ["Al", -2.09, 10.96, -1.85], ["Al", -2.04, 7.74, -6.95], ["Al", 1.44, 11.51, -1.75], ["Al", 0.46, 8.85, -6.99], ["Al", -0.23, 9.36, -1.81], ["Al", -10.44, 13.05, -4.41], ["Al", -1.26, 10.53, 4.94], ["Al", 6.83, 13.91, -3.53], ["Al", -0.41, 11.9, 0.59], ["Al", -4.51, 16.91, -9.8], ["Al", 0.26, 12.43, 3.57], ["Al", 1.5, 8.18, 2.47], ["Al", -1.4, 11.95, 7.08], ["Al", -1.72, 7.63, 2.2], ["Al", -10.43, 15.0, -1.68], ["Al", -0.24, 9.94, 2.47], ["Al", 2.08, 13.23, -8.97], ["Al", 4.96, 12.34, -4.5], ["Al", -2.6, 7.2, -0.42], ["Al", 2.08, 12.59, -4.32], ["Al", 3.63, 10.57, -3.16], ["Al", -4.17, 9.2, 1.82], ["Al", 4.22, 14.95, -4.44], ["Al", 2.72, 10.21, -6.44], ["Al", 5.12, 15.35, -1.68], ["Al", 3.38, 12.7, -6.66], ["Al", 3.54, 13.21, -1.9], ["Al", 2.37, 12.5, 0.56], ["Al", -6.29, 17.3, -3.91], ["Al", -6.66, 15.75, -8.72], ["Al", 2.57, 13.48, 4.91], ["Al", -7.53, 14.12, -4.31], ["Al", 4.12, 15.05, 1.01], ["Al", -8.1, 14.31, 0.14], ["Al", -9.41, 5.12, -11.38], ["Al", 2.57, 10.72, 2.55], ["Al", -6.66, 5.19, -10.84], ["Al", -7.51, 16.15, -6.24], ["Al", -7.84, 15.84, -2.12], ["Al", 6.44, 16.46, 0.28], ["Al", -1.51, 7.12, -12.97], ["Al", -2.66, 18.76, -8.91], ["Al", -5.7, 19.81, -4.77], ["Al", -3.63, 16.69, -3.28], ["Al", -3.46, 21.14, -7.75], ["Al", -4.16, 4.74, -9.59], ["Al", -3.65, 8.59, -14.48], ["Al", -2.72, 16.41, -5.92], ["Al", -5.84, 8.46, -11.75], ["Al", -5.28, 17.81, -6.79], ["Al", -3.09, 8.76, -11.55], ["Al", -3.26, 19.08, -5.43], ["Al", -4.21, 6.22, -11.9], ["Al", 2.74, 6.66, -8.79], ["Al", -6.29, 9.53, -14.22], ["Al", 5.48, 6.33, -9.22], ["Al", 1.21, 6.95, -4.36], ["Al", -7.88, 6.97, -12.88], ["Al", 4.66, 8.47, -6.94], ["Al", 3.64, 8.26, -4.4], ["Al", 4.82, 17.58, 2.25], ["Al", 2.35, 8.6, -1.46], ["Al", 2.28, 16.96, 1.93], ["Al", -6.66, 11.82, -10.99], ["Al", 3.06, 6.33, -6.17], ["Al", 3.53, 6.46, -2.39], ["Al", 2.23, 5.91, 0.23], ["Al", -6.74, 10.1, -4.12], ["Al", -6.82, 9.54, -9.01], ["Al", -9.97, 10.21, -3.7], ["Al", -8.35, 7.64, -2.98], ["Al", -8.06, 11.88, -8.08], ["Al", -6.6, 7.95, -6.66], ["Al", -8.88, 12.49, -2.35], ["Al", -6.09, 11.68, -1.96], ["Al", -8.7, 9.45, -6.03], ["Al", -8.19, 9.91, -1.75], ["Al", -2.57, 13.12, -13.64], ["Al", -10.37, 6.34, -9.24], ["Al", 6.04, 9.79, -4.46], ["Al", -4.14, 10.79, -13.01], ["Al", -0.58, 5.26, 0.06], ["Al", -4.46, 10.56, -9.88], ["Al", 0.2, 5.96, 3.17], ["Al", -9.81, 4.75, -6.88], ["Al", -5.88, 14.82, -11.26], ["Al", -4.75, 10.22, -16.4], ["Al", -3.0, 14.65, -9.92], ["Al", 0.04, 3.5, 2.15], ["Al", -4.09, 12.84, -11.43], ["Al", -5.44, 13.28, -9.03], ["Al", -2.73, 12.73, -4.71], ["Al", -2.61, 12.26, -8.89], ["Al", -4.21, 10.5, -3.41], ["Al", -4.08, 9.6, -0.82], ["Al", -5.03, 15.1, -5.22], ["Al", -2.93, 10.68, -6.67], ["Al", -5.55, 14.7, -2.6], ["Al", -5.93, 11.0, -6.55], ["Al", -3.47, 15.32, -0.95], ["Al", -4.26, 13.06, -6.74], ["Al", -3.67, 12.99, -2.25], ["Al", -9.13, 16.68, 0.23], ["Al", 0.8, 8.54, -13.44], ["Al", -6.37, 16.28, 0.42], ["Al", -1.53, 9.88, -13.4], ["Al", 0.82, 18.81, -3.44], ["Al", -7.47, 5.61, -8.23], ["Al", -0.15, 7.12, -9.36], ["Al", -7.76, 5.86, -5.37], ["Al", -6.26, 14.46, 2.55], ["Al", -0.78, 18.51, -6.49], ["Al", 0.6, 11.88, -10.73], ["Al", -1.19, 21.41, -6.19], ["Al", -0.31, 9.25, -11.07], ["Re", -2.15, 12.91, 4.68], ["Re", 3.81, 17.31, -0.22], ["Re", 1.79, 7.7, -11.17], ["Re", -4.09, 13.24, 2.37], ["Re", -7.73, 11.9, -0.05], ["Re", -1.45, 17.7, -4.16], ["Re", -0.07, 15.88, -6.56], ["Re", 0.42, 0.78, -0.88], ["Re", -4.41, 8.86, -7.69], ["Re", -5.9, 8.57, -2.31], ["Re", -2.73, 8.52, -2.7], ["Re", -4.37, 5.92, -1.94], ["Re", -1.87, 9.65, 0.49], ["Re", 1.3, 10.03, 0.41], ["Re", -11.67, 12.85, -2.21], ["Re", 3.86, 10.67, -0.68], ["Re", 5.49, 11.11, -6.67], ["Re", 1.08, 14.11, -2.47], ["Re", 3.95, 15.4, 3.58], ["Re", -6.67, 13.79, -6.82], ["Re", -7.98, 7.39, -10.31], ["Re", -0.51, 13.75, -9.12], ["Re", -8.26, 11.81, -5.17], ["Re", -9.11, 7.23, -7.13], ["Re", -1.45, 2.83, -0.03], ["Re", -5.32, 12.62, -4.31], ["Re", -4.28, 15.52, -7.71], ["Re", -2.03, 11.25, -11.29]]}, "notes_on_the_results": {"doubts": ["Even with no defects, the shaken crystal's atoms ended 0.09 Å (rms) from the sites that another functional gave, though it has no imaginary phonon in our other runs. ", "In the relaxation up to 76% of a cell's atoms on sites moved by over 0.6 Å, so the lattice has partly rebuilt itself, and the name says only how it began.", "A cell changed its shape by 5%, which a film's surroundings might not allow.", "A relaxation stopped early, with forces of up to 0.13 eV/Å and pressures of up to 0.1 GPa."]}, "run_times": ["relaxations with the learned potential PET-MAD, and not DFT, 4 runs (196 atoms): 143 to 1,579 s each on 4 vCPUs (AMD EPYC).", "PBEsol relaxation, in VASP, 10 runs (196 atoms): 368 to 3,202 s each on 32 vCPUs (AMD EPYC, Intel Xeon).", "r²SCAN single point with optical matrix elements, in VASP, 6 runs (196 atoms): 1,638 to 2,905 s each on 32 vCPUs (AMD EPYC, Intel Xeon).", "PBEsol single point with optical matrix elements, in VASP, 6 runs (196 atoms): 854 to 2,867 s each on 32 vCPUs (AMD EPYC).", "LDA single point with optical matrix elements, in VASP, 6 runs (196 atoms): 743 to 1,719 s each on 32 vCPUs (AMD EPYC, Intel Xeon)."]}